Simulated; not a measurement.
{"formula": "YCo2B2", "space_group": "C2/c", "property": "relaxed structure and formation energy", "method": {"name": "r²SCAN", "program": "dft", "known_error": "On magnetic metals in our tests, it missed measured formation enthalpies by 0.08 eV per atom and volumes by 2% on average. Its competing phases and elements may have used any of our builds. Put on one zero, their energies agreed within 0.13 meV per atom in nine of ten, but about one magnetic run in fifty ended in another state."}, "notes": ["A learned potential took the relaxation's first steps, and DFT finished it. No distortion of lower symmetry was looked for, except any that an order of spins or orbitals brings, so the crystal may be unstable against one.", "The hull is built from a list of measured and predicted phases of these elements, in the same method. Most of those were relaxed by a learned potential and then loosely by DFT, which in a few left the potential's cell as it was.", "In our tests the cohesive energies of 22 transition metals missed by 0.4 eV per atom on average, and a compound carries its elements' errors in proportion.", "The formation energy is relative to hcp Y (ferromagnetic in r²SCAN, unlike the real metal; the moments lower that metal by about 40 meV per Y atom), ferromagnetic fcc Co (lower in r²SCAN than its usual form) and α-rhombohedral B.", "r²SCAN puts the magnetic metals Cr, Fe and Co too low in energy beside many of their compounds, so one that has been made can seem unstable, most of all where that element is among its competing phases. In our tests, the formation energies of CoSb, Co₂P, Zr₂Co, HfCo₂, FeGe, FeSi and Cr₃Si lay about 0.1 to 0.2 eV per atom above measured ones, but those of Pt's alloys with Cr or Fe (CrPt₃, FePt, FePt₃ and Fe₃Pt) lay about as far below."], "caution": "Some of these results are doubtful; see the notes after them.", "structure": {"cell": {"a": 8.406, "b": 5.046, "c": 6.975, "beta": 127.26}, "sites": [["Y", "4e", 0, 0.1242, 0.25], ["Co", "8f", 0.1303, 0.3967, 0.701], ["B", "8f", 0.164, 0.333, 0.0161]], "relaxed_in": "r²SCAN", "before_relaxation": {"source": "a guess, made by putting other elements into another crystal's structure, and relaxing or resizing it with learned potentials", "space_group": "C2/c", "cell": {"a": 8.319, "b": 5.085, "c": 6.896, "beta": 126.1}, "sites": [["Y", "4e", 0, 0.1242, 0.25], ["Co", "8f", 0.1301, 0.3957, 0.7027], ["B", "8f", 0.1635, 0.3312, 0.0178]]}}, "values": {"formation_energy_eV_per_atom": -0.449, "energy_above_hull_meV_per_atom": 77, "cohesive_energy_eV_per_atom": 5.64, "band_gap_eV": 0.0, "states_at_fermi_level_per_eV_per_atom": 0.24, "unenhanced_sommerfeld_coefficient_mJ_per_K2_per_mol_of_atoms": 0.56, "density_g_per_cm3": 6.44, "volume_Å3_per_atom": 11.77, "magnetic_order": "antiferromagnetic", "kind_of_order_is_decided_in_this_method": true, "net_moment_μB_per_formula_unit": 0.0, "dimensions_of_bonding": 3, "is_polar": false, "nearest_neighbours_Å": {"B–B": 1.8, "Co–B": 2.0, "Y–B": 2.69}, "neighbours": {"Y": "8 B at 2.69 to 3.12 Å and 8 Co at 2.76 to 2.97 Å", "Co": "4 B at 2.00 to 2.06 Å, 2 Co at 2.51 and 2.66 Å and 4 Y at 2.76 to 2.97 Å", "B": "1 B at 1.80 Å, 4 Co at 2.00 to 2.06 Å and 4 Y at 2.69 to 3.12 Å"}, "shortest_distances_of_other_pairs_Å": {"Y–Y": 3.7}, "lowest_mixture_of_other_formulas": [{"formula": "Y2Co5B4", "space_group": "Fmmm", "share_of_atoms": 0.846, "formation_energy_eV_per_atom": -0.454, "structure_is_from": "Alexandria"}, {"formula": "Y2B5", "space_group": "P2_1/c", "share_of_atoms": 0.108, "formation_energy_eV_per_atom": -0.668, "structure_is_by_analogy": true}, {"formula": "YCoB", "space_group": "P4/nmm", "share_of_atoms": 0.046, "formation_energy_eV_per_atom": -0.463, "structure_is_from": "Alexandria"}], "energy_above_that_mixture_meV_per_atom": 29}, "measured": ["Measured on YCo2B2 (I4/mmm): volume 11.84 Å³/atom (diffraction)."], "notes_on_the_results": {"notes": ["The states at the Fermi level are averaged over about 0.1 eV. Its bands overlap so little that this average may be what gives it most of them, so they and the Sommerfeld coefficient are only rough.", "The crystal lies 77 meV per atom above another structure of this formula, a measured one (COD 1511008) in space group I4/mmm. That structure has a formation energy of −0.526 eV per atom and 11.8 Å³ per atom, and is listed with 5 atoms in its primitive cell. On its own mesh of k-points, that structure's gap is zero in r²SCAN.", "The relaxed crystal is itself among the listed phases, one built by analogy with a form of YNi₂B₂.", "DFT often gives a metal weak moments that the real one lacks, so this one's may not be real.", "It has no gap, as the valence and conduction bands overlap, by at least 0.10 eV."]}, "run_times": {"relaxation_and_ground_state": ["The learned potential PET-OMat, first guess at the structure, which DFT may not use (10 atoms): 11 s on 4 vCPUs (AMD EPYC).", "r²SCAN single point, 4 runs (10 atoms): from 6 s to 50 s (both of those: 84 k-points, spin-polarised) on 4 vCPUs, summing to 73 s.", "r²SCAN single point, 11 runs: from 13 s (10 atoms, 294 k-points, spin-polarised, light settings) to 65 s (20 atoms, 360 k-points, spin-polarised) on 16 vCPUs, summing to 4.4 min.", "r²SCAN relaxation, 4 runs: from 9 s (10 atoms, 384 k-points, 6 steps) to 57 s (20 atoms, 168 k-points, spin-polarised, 8 steps) on 16 vCPUs, summing to 1.9 min.", "r²SCAN single point with band energies, 3 runs (20 atoms, 360 k-points, spin-polarised): from 23 s (bands at 11 k-points) to 37 s (bands at 272 k-points) on 16 vCPUs (AMD EPYC), summing to 84 s.", "Together these used 2.1 vCPU-hours."]}}